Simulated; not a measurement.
{"formula": "SrAlON", "space_group": "Pca2_1", "property": "infrared spectrum", "method": {"name": "r²SCAN, from the harmonic vibrations at Γ and the Born charges", "program": "dft", "known_error": "In our tests of r²SCAN on 200 measured infrared and Raman lines of 41 crystals, half of the frequencies were within 1.6% and nine in ten within 7%, soft ones worst, but no intensity was compared with a measurement."}, "notes": ["By symmetry, the optical modes are 12A2, seen in Raman spectra alone; and 11A1 + 11B1 + 11B2, seen in both Raman and infrared spectra.", "Only a few kinds of bond are examined in naming a mode's motion, so it may also stretch others.", "The lines are at their harmonic, transverse frequencies. Stability away from Γ wasn't calculated. Intensities are areas, averaged over directions and for a mole of the formula as it's written. A relative one has the largest as 100, and is null where symmetry forbids the line. Brackets give the direction of the field that is absorbed. Only the main shares of the kinetic energy are given.", "The remaining notes are on the crystal's structure and ground state.", "The gap in r²SCAN is typically 20 to 30% too narrow, by our tests."], "values": {"infrared_active_lines": 33, "strongest_line_cm-1": 715, "its_intensity_km_per_mol": 651, "total_intensity_km_per_mol": 3205, "highest_polar_longitudinal_frequency_cm-1": 851, "lines": [{"frequency_cm-1": 65, "symmetry": "B1 (∥ a)", "relative_intensity": 1, "raman_active": true, "kinetic_energy": "Sr 69%"}, {"frequency_cm-1": 79, "symmetry": "A2", "relative_intensity": null, "raman_active": true, "kinetic_energy": "Sr 74%"}, {"frequency_cm-1": 103, "symmetry": "B2 (∥ b)", "relative_intensity": 0, "raman_active": true, "kinetic_energy": "Sr 96%"}, {"frequency_cm-1": 109, "symmetry": "A2", "relative_intensity": null, "raman_active": true, "kinetic_energy": "Sr 95%"}, {"frequency_cm-1": 110, "symmetry": "A1 (∥ c)", "relative_intensity": 0, "raman_active": true, "kinetic_energy": "Sr 93%"}, {"frequency_cm-1": 130, "symmetry": "B2 (∥ b)", "relative_intensity": 2, "raman_active": true, "kinetic_energy": "Sr 93%"}, {"frequency_cm-1": 138, "symmetry": "A1 (∥ c)", "relative_intensity": 13, "raman_active": true, "kinetic_energy": "Sr 55%, Al 20%, N 17%"}, {"frequency_cm-1": 142, "symmetry": "A2", "relative_intensity": null, "raman_active": true, "kinetic_energy": "Sr 94%"}, {"frequency_cm-1": 148, "symmetry": "B1 (∥ a)", "relative_intensity": 0, "raman_active": true, "kinetic_energy": "Sr 95%"}, {"frequency_cm-1": 152, "symmetry": "A1 (∥ c)", "relative_intensity": 11, "raman_active": true, "kinetic_energy": "Sr 53%, O 26%"}, {"frequency_cm-1": 155, "symmetry": "B1 (∥ a)", "relative_intensity": 21, "raman_active": true, "kinetic_energy": "Sr 38%, O 28%, Al 22%"}, {"frequency_cm-1": 193, "symmetry": "A1 (∥ c)", "relative_intensity": 0, "raman_active": true, "kinetic_energy": "O 64%, Al 20%"}, {"frequency_cm-1": 204, "symmetry": "A2", "relative_intensity": null, "raman_active": true, "kinetic_energy": "O 60%, Sr 26%"}, {"frequency_cm-1": 234, "symmetry": "A2", "relative_intensity": null, "raman_active": true, "kinetic_energy": "O 90%"}, {"frequency_cm-1": 237, "symmetry": "B2 (∥ b)", "relative_intensity": 10, "raman_active": true, "kinetic_energy": "O 65%"}, {"frequency_cm-1": 240, "symmetry": "B2 (∥ b)", "relative_intensity": 31, "raman_active": true, "kinetic_energy": "O 37%, Sr 29%, Al 17%"}, {"frequency_cm-1": 248, "symmetry": "B1 (∥ a)", "relative_intensity": 1, "raman_active": true, "kinetic_energy": "O 37%, Sr 30%, N 22%"}, {"frequency_cm-1": 261, "symmetry": "A1 (∥ c)", "relative_intensity": 7, "raman_active": true, "kinetic_energy": "O 42%, N 23%, Sr 22%"}, {"frequency_cm-1": 290, "symmetry": "B1 (∥ a)", "relative_intensity": 1, "raman_active": true, "kinetic_energy": "O 93%"}, {"frequency_cm-1": 300, "symmetry": "B2 (∥ b)", "relative_intensity": 0, "raman_active": true, "kinetic_energy": "O 85%"}, {"frequency_cm-1": 329, "symmetry": "B1 (∥ a)", "relative_intensity": 20, "raman_active": true, "kinetic_energy": "O 35%, Al 34%, N 26%"}, {"frequency_cm-1": 331, "symmetry": "A1 (∥ c)", "relative_intensity": 15, "raman_active": true, "kinetic_energy": "Al 43%, O 27%, N 26%"}, {"frequency_cm-1": 341, "symmetry": "A2", "relative_intensity": null, "raman_active": true, "kinetic_energy": "Al 41%, N 27%, O 26%"}, {"frequency_cm-1": 376, "symmetry": "A1 (∥ c)", "relative_intensity": 5, "raman_active": true, "kinetic_energy": "Al 51%, O 34%"}, {"frequency_cm-1": 383, "symmetry": "B2 (∥ b)", "relative_intensity": 0, "raman_active": true, "kinetic_energy": "Al 64%, N 21%"}, {"frequency_cm-1": 404, "symmetry": "A2", "relative_intensity": null, "raman_active": true, "kinetic_energy": "Al 68%, N 21%"}, {"frequency_cm-1": 409, "symmetry": "A2", "relative_intensity": null, "raman_active": true, "kinetic_energy": "N 40%, Al 38%, O 21%"}, {"frequency_cm-1": 438, "symmetry": "B1 (∥ a)", "relative_intensity": 13, "raman_active": true, "kinetic_energy": "N 48%, Al 39%"}, {"frequency_cm-1": 439, "symmetry": "A1 (∥ c)", "relative_intensity": 10, "raman_active": true, "kinetic_energy": "N 39%, O 30%, Al 29%"}, {"frequency_cm-1": 501, "symmetry": "A2", "relative_intensity": null, "raman_active": true, "kinetic_energy": "Al 70%, N 19%"}, {"frequency_cm-1": 506, "symmetry": "B2 (∥ b)", "relative_intensity": 40, "raman_active": true, "kinetic_energy": "Al 57%, N 30%"}, {"frequency_cm-1": 526, "symmetry": "B2 (∥ b)", "relative_intensity": 3, "raman_active": true, "kinetic_energy": "N 46%, O 38%"}, {"frequency_cm-1": 542, "symmetry": "B1 (∥ a)", "relative_intensity": 2, "raman_active": true, "kinetic_energy": "O 59%, Al 39%", "motion": "stretches Al–O"}, {"frequency_cm-1": 555, "symmetry": "B2 (∥ b)", "relative_intensity": 54, "raman_active": true, "kinetic_energy": "Al 67%, O 31%", "motion": "stretches Al–O"}, {"frequency_cm-1": 555, "symmetry": "A2", "relative_intensity": null, "raman_active": true, "kinetic_energy": "O 64%, Al 36%", "motion": "stretches Al–O"}, {"frequency_cm-1": 579, "symmetry": "B1 (∥ a)", "relative_intensity": 2, "raman_active": true, "kinetic_energy": "Al 84%"}, {"frequency_cm-1": 623, "symmetry": "A1 (∥ c)", "relative_intensity": 0, "raman_active": true, "kinetic_energy": "O 57%, Al 39%", "motion": "stretches Al–O"}, {"frequency_cm-1": 715, "symmetry": "B1 (∥ a)", "relative_intensity": 100, "raman_active": true, "kinetic_energy": "N 68%, Al 32%", "motion": "stretches Al–N"}, {"frequency_cm-1": 717, "symmetry": "A1 (∥ c)", "relative_intensity": 47, "raman_active": true, "kinetic_energy": "N 74%, Al 26%", "motion": "stretches Al–N"}, {"frequency_cm-1": 733, "symmetry": "B2 (∥ b)", "relative_intensity": 7, "raman_active": true, "kinetic_energy": "N 78%, Al 20%", "motion": "stretches Al–N"}, {"frequency_cm-1": 734, "symmetry": "A1 (∥ c)", "relative_intensity": 62, "raman_active": true, "kinetic_energy": "N 71%, Al 29%", "motion": "stretches Al–N"}, {"frequency_cm-1": 769, "symmetry": "A2", "relative_intensity": null, "raman_active": true, "kinetic_energy": "N 85%", "motion": "stretches Al–N"}, {"frequency_cm-1": 789, "symmetry": "B1 (∥ a)", "relative_intensity": 3, "raman_active": true, "kinetic_energy": "N 95%", "motion": "stretches Al–N"}, {"frequency_cm-1": 790, "symmetry": "A2", "relative_intensity": null, "raman_active": true, "kinetic_energy": "N 87%", "motion": "stretches Al–N"}, {"frequency_cm-1": 813, "symmetry": "B2 (∥ b)", "relative_intensity": 8, "raman_active": true, "kinetic_energy": "N 83%, Al 16%", "motion": "stretches Al–N"}]}, "structure": {"cell": {"a": 5.831, "b": 7.338, "c": 5.32}, "sites": [["Sr", "4a", 0.0543, 0.1718, 0], ["Al", "4a", 0.086, 0.593, 0.0047], ["O", "4a", 0.0012, 0.1638, 0.4882], ["N", "4a", 0.1367, 0.5443, 0.3428]], "relaxed_in": "r²SCAN", "starting_structure": "a calculated one from the Open Quantum Materials Database"}, "ground_state": {"method": "r²SCAN", "program": "dft", "energy_above_hull_meV_per_atom": 89, "magnetic_order": "none"}, "notes_on_the_results": {"notes": ["The Born charges, as means over directions and each element's atoms, are 2.48 for Sr, 2.37 for Al, −2.31 for O and −2.54 for N. A line's dipole needn't follow from the mean Born charges, since their principal values run from −2.84 to −1.98 for O."]}, "run_times": {"this_property": ["r²SCAN DFPT Γ-point phonons, permittivity and Born charges with their ground state (16 atoms, 72 k-points, further k-points of its own for the field's response): 52 s on 16 vCPUs (Intel Xeon)."]}}